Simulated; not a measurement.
{"formula": "C12H6MnN2O4", "space_group": "C2/c", "property": "magnetic ordering temperature, exchange couplings and magnons", "method": {"name": "r²SCAN+rVV10 fit to collinear orders' energies, with a classical Monte Carlo", "program": "The DFT code and UppASD 6.0.2", "known_error": "On insulators in our tests, it came within a quarter of the measured ordering temperature for 8 of 17, and was mostly too high."}, "notes": ["The couplings are from the energies of collinear orders, with the relaxed crystal held. 12 runs were made, in cells of up to 100 atoms. The k-meshes have 8 to 16 points.", "The magnons are from linear spin-wave theory without anisotropy.", "The Curie–Weiss temperature is much rougher than an ordering temperature, and can have the wrong sign where couplings compete.", "A coupling's neighbours are the number of such pairs that an atom of its first site has, on average.", "With the same couplings, quantum spins S would have mean-field and Curie–Weiss temperatures (S + 1)/S times as large as these classical ones.", "For Cr, Mn, Fe and Ni, r²SCAN's couplings are about 1.2 to 2.2 times too strong (judging by Alaei et al., arXiv:2504.15764). Classical spins order too low, which partly hides that in the temperature.", "The remaining notes are on the crystal's structure and ground state.", "Without a U, the gap in r²SCAN+rVV10 of a compound with moments on an open d shell can be several times too narrow.", "r²SCAN+rVV10 can choose the wrong magnetic order, or give one to a crystal that really has none."], "caution": "Some of these results are doubtful; see the notes after them.", "values": {"neel_temperature_K": 10, "mean_field_temperature_K": 20, "curie_weiss_temperature_K": -20, "model_keeps_the_order": true, "magnon_bandwidth_meV": 2.0, "fastest_magnon_speed_km_per_s": 1.2, "slowest_magnon_speed_km_per_s": 0.61, "mean_spins_with_what_they_induce_μB": {"Mn": 5.0}, "chief_couplings": [{"pair": "Mn–Mn", "distance_Å": 4.58, "neighbours": 2, "spins": "opposed", "J_meV": -2.01}, {"pair": "Mn–Mn", "distance_Å": 7.72, "neighbours": 2, "spins": "opposed", "J_meV": -0.51}]}, "structure": {"cell": {"a": 12.084, "b": 14.621, "c": 8.944, "beta": 132.87}, "sites": [["Mn", "4e", 0, 0.034, 0.25], ["C", "8f", 0.0604, 0.244, 0.249], ["C", "8f", 0.133, 0.3247, 0.2762], ["C", "8f", 0.1787, 0.0886, 0.7007], ["C", "8f", 0.2022, 0.1626, 0.209], ["C", "8f", 0.2274, 0.2587, 0.7782], ["C", "8f", 0.2405, 0.324, 0.2621], ["O", "8f", 0.1413, 0.0748, 0.7994], ["O", "8f", 0.1569, 0.0347, 0.5727], ["N", "8f", 0.0988, 0.163, 0.2233], ["H", "8f", 0.1104, 0.3882, 0.3131], ["H", "8f", 0.1462, 0.2621, 0.794], ["H", "8f", 0.2261, 0.0964, 0.1823]], "relaxed_in": "r²SCAN+rVV10", "starting_structure": "a measured one from the Crystallography Open Database"}, "ground_state": {"method": "r²SCAN+rVV10", "program": "dft", "energy_above_hull_meV_per_atom": 219, "magnetic_order": "antiferromagnetic"}, "notes_on_the_results": {"notes": ["They are fitted to E = −Σ J e·e over pairs of unit vectors, so a positive J favours parallel spins. There are 4 couplings, out to 8.9 Å, which take in those of longer bonds. Of the couplings, 2 are too small to tell from none, and taken as none. The fit misses the energies by 0.23 meV per spin, where those energies span 5.1 meV per spin. So large a misfit could hide weak couplings that matter, so the results are rough.", "All of one atom's couplings add up to: Mn +5.04 meV. In such a sum each counts as positive where it favours this order. In the model, parallel spins lie 5.0 meV per spin above this order, with the structure held.", "In the model this order is stable against every small turn, so no spiral, canting or other order lies lower."]}, "run_times": {"this_property": ["r²SCAN+rVV10 single point, 12 runs (spin-polarised): from 15 s (50 atoms, 16 k-points) to 29 s (100 atoms, 12 k-points) on 16 vCPUs (AMD EPYC), summing to 4.7 min.", "UppASD, classical Heisenberg Monte Carlo temperature scan with the model's ground state and spin waves (2 spins and 4 couplings per cell, supercells of some thousands of spins): 14 s on 16 vCPUs (Intel Xeon).", "Together these used 79 vCPU-minutes."]}}